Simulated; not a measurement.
{"formula": "InP3O9", "space_group": "Cc", "property": "lattice thermal conductivity", "of": {"temperature_K": 300}, "method": {"name": "the phonons' Boltzmann equation with three-phonon, four-phonon and isotope scattering, and wave-like tunnelling between branches, on forces from r²SCAN", "program": "The DFT code, phono3py 4.13 and FourPhonon 1.3, with our own scripts for the force constants", "known_error": "In our test of r²SCAN near 300 K on 44 crystals that are bonded in three dimensions, it lay typically 13% above single crystals' measured values and 50% above polycrystals', and one in ten was off by a factor of 2."}, "notes": ["The crystal is taken as perfectly ordered, and any mixing of its elements on one kind of site, as in a solid solution, would usually lower the conductivity, and greatly if their masses differ widely.", "The conductivity is a mean over directions, for the perfect lattice as it is at 0 K, whether or not that survives to this temperature.", "The force constants were fitted to the forces in 142 randomly displaced supercells, with Born charges found by perturbation theory with r²SCAN.", "The strongest bonds set the cubic forces' share, which says little of a loosely held atom.", "The carriers' medians are weighted by the heat that each mode carries, and that of the free path needn't be the product of the other two. These medians follow whichever modes still carry the heat, so more scattering can raise them.", "Branches are counted from the lowest at each wavevector.", "The phonons' mesh has 210 wavevectors, and a listed mode's share of the heat is that of all its equivalent wavevectors together. The modes nearest Γ also stand for the longer waves that the mesh misses, so their shares, and those of the lowest frequencies, depend on the mesh. The four-phonon rates are sampled at random, so the lifetime and share of a mode that is scattered mostly that way can be far off.", "Tunnelling between branches is in the conductivity, and is left out of the shares of the heat and of the medians.", "The grains' walls are taken to scatter every phonon. The values by axis within one grain have the bulk crystal's tunnelling.", "An element's sites are numbered in the order in which the structure lists them.", "Wavevectors q are in the reciprocal axes of the conventional cell.", "The remaining notes are on the crystal's structure and ground state.", "The gap in r²SCAN is typically 20 to 30% too narrow, by our tests."], "structure": {"cell": {"a": 13.616, "b": 6.611, "c": 9.703, "beta": 127.56}, "sites": [["In", "4a", 0, 0.2352, 0], ["P", "4a", 0.1447, 0.1045, 0.8289], ["P", "4a", 0.2438, 0.4291, 0.7293], ["P", "4a", 0.355, 0.0835, 0.671], ["O", "4a", 0.0367, 0.1198, 0.831], ["O", "4a", 0.1359, 0.0478, 0.2086], ["O", "4a", 0.1605, 0.4167, 0.0973], ["O", "4a", 0.1685, 0.3211, 0.785], ["O", "4a", 0.2599, 0.2599, 0.6267], ["O", "4a", 0.27, 0.073, 0.0189], ["O", "4a", 0.3661, 0.4944, 0.8902], ["O", "4a", 0.397, 0.0142, 0.3372], ["O", "4a", 0.4523, 0.1621, 0.6598]], "relaxed_in": "r²SCAN", "starting_structure": "a calculated one from the Materials Project"}, "values": {"conductivity_W_per_m_K": 1.6, "conductivity_by_axis_W_per_m_K": {"a": 1.6, "b": 1.6, "c": 1.7}, "principal_conductivities_W_per_m_K": [1.4, 1.6, 1.7], "isotopically_pure_conductivity_W_per_m_K": 1.6, "conductivity_in_100_nm_grains_W_per_m_K": 1.3, "conductivity_by_axis_within_one_100_nm_grain_W_per_m_K": {"a": 1.4, "b": 1.4, "c": 1.5}, "frequency_below_which_heat_is_carried_in_100_nm_grains_cm-1": {"50%": 53, "90%": 355}, "percent_of_heat_by_the_lowest_three_branches_in_100_nm_grains": 62, "lattice_thermal_diffusivity_mm2_per_s": 0.82, "isochoric_heat_capacity_MJ_per_m3_K": 1.95, "heat_carriers": {"median_free_path_nm": 17, "median_speed_km_per_s": 2.5, "median_lifetime_ps": 6.2, "percent_of_heat_capacity_that_carries_half_the_heat": 0.5}, "frequency_below_which_heat_is_carried_cm-1": {"50%": 45, "90%": 250}, "percent_of_heat_by_frequency_cm-1": {"0 to 50": 57, "50 to 100": 21, "100 to 150": 6, "150 to 200": 4, "200 to 250": 3, "250 to 300": 1, "300 to 350": 1, "350 to 400": 1, "400 to 450": 2, "over 450": 5}, "percent_of_heat_by_branch": {"1": 25, "2": 27, "3": 18, "4": 3, "5": 2, "6": 2, "7 to 78": 24}, "modes_that_carry_the_most_heat": [{"branch": 3, "at": "q = (0, 0, 1/5)", "equivalent_wavevectors": 2, "frequency_cm-1": 39, "speed_km_per_s": 4.4, "lifetime_ps": 18, "percent_of_heat": 6.5}, {"branch": 3, "at": "q = (0, 1/7, 0)", "equivalent_wavevectors": 2, "frequency_cm-1": 39, "speed_km_per_s": 5.1, "lifetime_ps": 12, "percent_of_heat": 4.8}, {"branch": 2, "at": "q = (1/3, 0, −1/5)", "equivalent_wavevectors": 2, "frequency_cm-1": 29, "speed_km_per_s": 3.1, "lifetime_ps": 20, "percent_of_heat": 3.6}, {"branch": 2, "at": "q = (0, 1/7, 0)", "equivalent_wavevectors": 2, "frequency_cm-1": 27, "speed_km_per_s": 3.5, "lifetime_ps": 18, "percent_of_heat": 3.4}, {"branch": 1, "at": "q = (0, 1/7, 0)", "equivalent_wavevectors": 2, "frequency_cm-1": 23, "speed_km_per_s": 3.2, "lifetime_ps": 20, "percent_of_heat": 3.1}, {"branch": 1, "at": "q = (0, 1/7, 1/5)", "equivalent_wavevectors": 4, "frequency_cm-1": 29, "speed_km_per_s": 2.4, "lifetime_ps": 17, "percent_of_heat": 3.0}, {"branch": 2, "at": "q = (0, 1/7, 1/5)", "equivalent_wavevectors": 4, "frequency_cm-1": 37, "speed_km_per_s": 3.1, "lifetime_ps": 9.7, "percent_of_heat": 2.8}, {"branch": 1, "at": "q = (0, 0, 1/5)", "equivalent_wavevectors": 2, "frequency_cm-1": 26, "speed_km_per_s": 2.9, "lifetime_ps": 18, "percent_of_heat": 2.8}], "heat_capacity_weighted_anharmonic_linewidth_percent_of_frequency": 3.2, "cubic_forces_at_classical_thermal_displacements_percent_of_harmonic": 13, "four_phonon_percent_of_heat_carrying_phonons_scattering": 37, "tunnelling_percent_of_conductivity": 26}, "ground_state": {"method": "r²SCAN", "program": "dft", "energy_above_hull_meV_per_atom": 0, "magnetic_order": "none"}, "notes_on_the_results": {"notes": ["The direction of the lowest principal value lies 7° from the normal to b and c.", "The conductivity would be 57% higher without four-phonon scattering, and unchanged in the relaxation-time approximation.", "Our own correction for the longest sound waves, which phono3py's mesh samples poorly, gives 15% of the conductivity.", "Tunnelling isn't calculated again for the mean values without four-phonon scattering, with one isotope of each element and in grains, but is held at 0.42 W/(m K).", "By the fitted force constants, the lowest optical mode at Γ is 75 cm⁻¹, with 71% of its kinetic energy on O (18% on O6 and 15% on O1), 18% on In and 11% on P; and the lowest mode of the waves that double the cell, at q = (0, 0, 1/2), is 51 cm⁻¹, with 51% of its kinetic energy on O, 27% on In and 23% on P (11% on P2).", "A separate calculation of its harmonic spectrum, by frozen waves, found no imaginary mode at its own wavevectors."]}, "run_times": {"this_property": ["Drawing of randomly displaced supercells: 4 s on 4 vCPUs (AMD EPYC).", "r²SCAN single point, 138 runs: from 7 s (104 atoms, 2 k-points) to 34 s (130 atoms, 4 k-points) on 16 vCPUs, summing to 30 min.", "r²SCAN single point, 8 runs (78 atoms, 2 k-points): 14 to 19 s each on 4 vCPUs (AMD EPYC), summing to 2.1 min.", "r²SCAN DFPT permittivity and Born charges with their ground state (26 atoms, 36 k-points, further k-points of its own for the field's response): 20 s on 16 vCPUs (AMD EPYC).", "phono3py and FourPhonon, phonon Boltzmann transport with three-phonon scattering and randomly sampled four-phonon processes, after a fit of force constants to given forces (26 atoms, 210 three-phonon q-points): 19 min on 16 vCPUs (Intel Xeon).", "Together these used 13 vCPU-hours."]}}